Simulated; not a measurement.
{"formula": "Pm2MgTiO6", "space_group": "P2_1/c", "property": "band gap", "method": {"name": "HSE06, without phonons or spin–orbit coupling", "program": "our DFT code"}, "notes": ["Real 4f levels can lie within the gap, and absorb light below it.", "Coordinates of k are in the reciprocal axes of the conventional cell.", "The remaining notes are on the crystal's structure and ground state.", "Pm is calculated as trivalent, with its 4f electrons held in the core, so their moment and levels are left out. Its PAW file is pslibrary's, regenerated with an added f projector that was set by agreement with VASP."], "structure": {"cell": {"a": 5.424, "b": 5.615, "c": 9.452, "beta": 124.96}, "sites": [["Pm", "4e", 0.2359, 0.0555, 0.7491], ["Mg", "2a", 0, 0, 0], ["Ti", "2d", 0.5, 0, 0.5], ["O", "4e", 0.1629, 0.1966, 0.4524], ["O", "4e", 0.2536, 0.7112, 0.4491], ["O", "4e", 0.3498, 0.0286, 0.2566]], "relaxed_in": "r²SCAN", "starting_structure": "a calculated one from the Alexandria database"}, "values": {"band_gap_eV": 5.03, "gap_type": "indirect", "valence_top_at": "Γ", "conduction_bottom_at": "zone-boundary point k = (0.5, 0, 0)", "least_direct_gap_eV": 5.12, "least_direct_gap_at": "Γ"}, "ground_state": {"method": "r²SCAN", "program": "our DFT code", "energy_above_hull_meV_per_atom": 0, "band_gap_eV": 3.83, "magnetic_order_without_4f_moments": "none"}, "notes_on_the_results": {"on_the_method": {"known_error": "In our tests on 35 oxides of early transition metals to which it gave over 4 eV, HSE06's gap was always wider than the measured one, mostly an edge of absorption, by 1.0 eV on average."}}, "run_times": {"this_property": ["Our DFT code, HSE06 single point with band energies (20 atoms, 24 k-points, bands at 7 k-points): 3.1 min on 16 vCPUs (Intel Xeon)."]}}